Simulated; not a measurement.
{"formula": "K2Li3FeO4", "space_group": "P2_1/c", "property": "phonon spectrum", "method": {"name": "harmonic phonons by finite displacements in r²SCAN+U", "program": "The DFT code for the forces and phonopy 4.13 for the interpolation, with our own scripts for the force constants and sums", "known_error": "In our tests of r²SCAN on magnetic insulators, mostly with a U, the highest optical frequency at Γ, without any longitudinal shift, was typically 1% from the measured one and at worst 35% (17 crystals), and the entropy, which lacks the spins' part, up to 22% too low (4)."}, "notes": ["The force constants are from frozen waves at 8 distinct wavevectors, on a superlattice that is at least 11 Å across.", "The LO–TO splitting is from Born charges and ε∞ found by perturbation theory with PBEsol+U, on the crystal as relaxed in PBEsol+U, with a U of 3.5 eV on Fe, so the longitudinal modes and the highest frequency are less sure than the rest.", "The optical frequencies at Γ are without the shift of the longitudinal modes.", "The sums over the modes are given whether or not the crystal survives to each temperature, and leave out anharmonicity, thermal expansion and the spins' part.", "An instability between the calculated wavevectors could be missed, as could a weak one to a uniform strain.", "The Debye temperature is that of a Debye spectrum with the same mean frequency, and can lie far from the usual one, which rests on the sound waves.", "The dispersion's lines are in the reciprocal axes of the conventional cell, and run from Γ up to the wave that doubles the primitive cell. A point with * is interpolated, which is least sure for the lowest branches, and can make a real mode imaginary. At ζ = 0 the longitudinal modes have their shift for that direction. Only the lowest and the highest modes are listed, and … stands for the rest.", "Wavevectors q are in the reciprocal axes of the conventional cell.", "The remaining notes are on the crystal's structure and ground state.", "In our tests on oxides, the gap in r²SCAN with a U missed measured ones by 0.5 eV on average, and was about as often too wide as too narrow.", "r²SCAN+U can choose the wrong magnetic order, or give one to a crystal that really has none."], "values": {"has_imaginary_modes": false, "highest_frequency_cm-1": 696, "optical_frequencies_at_gamma_cm-1": [79, 81, 87, 88, 95, 103, 105, 108, 108, 110, 111, 114, 118, 122, 123, 128, 132, 134, 143, 143, 150, 152, 152, 153, 158, 162, 168, 171, 172, 174, 176, 180, 184, 194, 196, 198, 207, 208, 210, 220, 232, 234, 240, 242, 254, 255, 259, 264, 273, 278, 287, 289, 291, 302, 304, 305, 316, 320, 324, 328, 331, 342, 345, 350, 355, 358, 364, 367, 375, 386, 394, 395, 397, 406, 414, 423, 428, 438, 441, 446, 450, 454, 455, 457, 465, 472, 484, 487, 487, 498, 499, 502, 507, 521, 527, 530, 532, 533, 533, 546, 554, 566, 567, 570, 580, 581, 596, 598, 604, 616, 616, 626, 651, 661, 673, 679, 682], "highest_longitudinal_frequency_at_gamma_cm-1": 694, "frequencies_at_zone_boundary_cm-1": {"q = (0, 0, 1/2)": [53, 53, 55, 55, 86, 86, 95, 95, 107, 107, 109, 109, 113, 113, 116, 116, 121, 121, 126, 126, 141, 141, 144, 144, 150, 150, 153, 153, 162, 162, 169, 169, 174, 174, 184, 184, 193, 193, 208, 208, 216, 216, 222, 222, 238, 238, 243, 243, 260, 260, 271, 271, 282, 282, 293, 293, 301, 301, 313, 313, 325, 325, 330, 330, 346, 346, 351, 351, 364, 364, 373, 373, 387, 387, 399, 399, 408, 408, 427, 427, 434, 434, 454, 454, 455, 455, 461, 461, 480, 480, 495, 495, 500, 500, 504, 504, 525, 525, 532, 532, 539, 539, 549, 549, 567, 567, 579, 579, 596, 596, 602, 602, 619, 619, 655, 655, 677, 677, 690, 690], "q = (0, 1/2, 0)": [60, 60, 64, 64, 83, 83, 91, 91, 98, 98, 103, 103, 113, 113, 119, 119, 126, 126, 130, 130, 139, 139, 141, 141, 150, 150, 152, 152, 164, 164, 169, 169, 178, 178, 192, 192, 196, 196, 206, 206, 216, 216, 227, 227, 232, 232, 252, 252, 259, 259, 272, 272, 287, 287, 295, 295, 301, 301, 308, 308, 325, 325, 331, 331, 344, 344, 348, 348, 360, 360, 376, 376, 389, 389, 397, 397, 416, 416, 426, 426, 437, 437, 450, 450, 453, 453, 469, 469, 475, 475, 487, 487, 498, 498, 512, 512, 514, 514, 529, 529, 549, 549, 555, 555, 568, 568, 582, 582, 586, 586, 610, 610, 634, 634, 648, 648, 659, 659, 692, 692], "q = (0, 1/2, 1/2)": [72, 72, 74, 74, 77, 77, 88, 88, 98, 98, 109, 109, 114, 114, 120, 120, 126, 126, 131, 131, 134, 134, 142, 142, 145, 145, 157, 157, 164, 164, 165, 165, 177, 177, 191, 191, 198, 198, 202, 202, 218, 218, 225, 225, 236, 236, 253, 253, 258, 258, 261, 261, 286, 286, 287, 287, 310, 310, 310, 310, 327, 327, 332, 332, 345, 345, 352, 352, 356, 356, 378, 378, 387, 387, 394, 394, 418, 418, 425, 425, 436, 436, 451, 451, 456, 456, 463, 463, 479, 479, 485, 485, 500, 500, 507, 507, 519, 519, 530, 530, 546, 546, 552, 552, 566, 566, 581, 581, 589, 589, 608, 608, 632, 632, 650, 650, 663, 663, 696, 696], "q = (1/2, 0, 0)": [77, 89, 90, 91, 95, 96, 97, 98, 104, 107, 110, 112, 114, 118, 121, 123, 129, 131, 132, 137, 138, 140, 145, 147, 149, 156, 159, 163, 164, 166, 168, 169, 172, 182, 185, 188, 191, 199, 207, 208, 209, 212, 217, 220, 223, 242, 254, 260, 260, 266, 267, 269, 281, 289, 299, 300, 303, 306, 312, 314, 317, 321, 325, 328, 329, 335, 339, 350, 352, 368, 378, 379, 381, 385, 392, 392, 399, 402, 421, 423, 443, 445, 445, 450, 461, 463, 464, 469, 470, 477, 481, 488, 500, 503, 505, 507, 510, 516, 532, 533, 541, 552, 555, 563, 566, 570, 571, 573, 589, 594, 601, 604, 622, 624, 643, 668, 681, 684, 693, 694], "q = (1/2, 1/2, 0)": [82, 82, 88, 88, 94, 94, 99, 99, 110, 110, 114, 114, 120, 120, 123, 123, 129, 129, 134, 134, 140, 140, 151, 151, 153, 153, 155, 155, 162, 162, 165, 165, 178, 178, 189, 189, 200, 200, 206, 206, 209, 209, 217, 217, 232, 232, 251, 251, 267, 267, 278, 278, 291, 291, 295, 295, 306, 306, 309, 309, 322, 322, 327, 327, 336, 336, 342, 342, 364, 364, 374, 374, 380, 380, 396, 396, 407, 407, 413, 413, 443, 443, 450, 450, 456, 456, 463, 463, 477, 477, 483, 483, 498, 498, 507, 507, 519, 519, 528, 528, 551, 551, 557, 557, 564, 564, 575, 575, 598, 598, 604, 604, 625, 625, 653, 653, 682, 682, 692, 692], "q = (1/2, 1/2, 1/2)": [82, 82, 94, 94, 94, 94, 103, 103, 108, 108, 112, 112, 118, 118, 124, 124, 132, 132, 133, 133, 147, 147, 150, 150, 154, 154, 156, 156, 161, 161, 165, 165, 175, 175, 183, 183, 198, 198, 199, 199, 208, 208, 218, 218, 237, 237, 254, 254, 271, 271, 279, 279, 284, 284, 289, 289, 305, 305, 318, 318, 319, 319, 329, 329, 339, 339, 347, 347, 364, 364, 374, 374, 376, 376, 392, 392, 409, 409, 413, 413, 445, 445, 446, 446, 455, 455, 463, 463, 480, 480, 483, 483, 500, 500, 505, 505, 516, 516, 529, 529, 554, 554, 557, 557, 560, 560, 580, 580, 597, 597, 601, 601, 636, 636, 644, 644, 684, 684, 690, 690], "q = (1/2, 0, 1/2)": [83, 83, 88, 88, 95, 95, 100, 100, 108, 108, 110, 110, 117, 117, 126, 126, 130, 130, 135, 135, 142, 142, 148, 148, 150, 150, 158, 158, 163, 163, 172, 172, 175, 175, 184, 184, 197, 197, 200, 200, 209, 209, 224, 224, 234, 234, 254, 254, 262, 262, 278, 278, 283, 283, 294, 294, 299, 299, 314, 314, 321, 321, 332, 332, 337, 337, 341, 341, 367, 367, 373, 373, 378, 378, 394, 394, 400, 400, 424, 424, 442, 442, 448, 448, 457, 457, 468, 468, 478, 478, 482, 482, 501, 501, 507, 507, 518, 518, 528, 528, 544, 544, 559, 559, 569, 569, 572, 572, 596, 596, 612, 612, 613, 613, 657, 657, 687, 687, 689, 689]}, "dispersion_cm-1": {"(ζ, 0, 0)": {"ζ = 0": [0, 0, 0, 79, 81, 87, 89, 95, 103, 107, 108, 108, 110, 111, 118, 118, 122, 128, 132, "…", 661, 673, 679, 682, 685], "ζ = 1/4*": [52, 57, 83, 84, 90, 91, 94, 103, 104, 107, 108, 112, 113, 119, 119, "…", 659, 679, 684, 685, 687], "ζ = 1/2": [77, 89, 90, 91, 95, 96, 97, 98, 104, 107, 110, 112, 114, 118, 121, "…", 668, 681, 684, 693, 694]}, "(0, ζ, 0)": {"ζ = 0": [0, 0, 0, 79, 81, 87, 88, 95, 103, 105, 108, 108, 110, 111, 114, 122, 123, "…", 651, 662, 673, 682, 694], "ζ = 1/4*": [31, 35, 54, 77, 81, 86, 88, 90, 93, 100, 108, 108, 110, 115, 118, "…", 653, 659, 667, 687, 694], "ζ = 1/2": [60, 60, 64, 64, 83, 83, 91, 91, 98, 98, 103, 103, 113, 113, 119, 119, 126, 126, 130, 130, 139, 139, 141, 141, 150, 150, 152, 152, 164, 164, "…", 610, 610, 634, 634, 648, 648, 659, 659, 692, 692]}, "(0, 0, ζ)": {"ζ = 0": [0, 0, 0, 79, 81, 87, 88, 95, 103, 106, 108, 108, 110, 111, 118, 119, 122, 123, "…", 661, 672, 679, 682, 687], "ζ = 1/4*": [28, 28, 52, 71, 77, 83, 88, 101, 105, 106, 109, 111, 111, 112, 115, "…", 659, 674, 678, 686, 689], "ζ = 1/2": [53, 53, 55, 55, 86, 86, 95, 95, 107, 107, 109, 109, 113, 113, 116, 116, 121, 121, 126, 126, 141, 141, 144, 144, 150, 150, 153, 153, 162, 162, "…", 602, 602, 619, 619, 655, 655, 677, 677, 690, 690]}}, "density_of_states": {"bin_width_cm-1": 40, "percent_of_modes": [0, 2, 10, 11, 8, 6, 5, 7, 7, 6, 4, 7, 7, 5, 5, 3, 3, 2]}, "mean_frequency_cm-1": 333, "mean_frequency_by_element_cm-1": {"K": 136, "Li": 436, "Fe": 278, "O": 368}, "debye_temperature_of_the_mean_frequency_K": 639, "widest_gap_cm-1": 0, "zero_point_energy_meV_per_atom": 61.9, "vibrational_free_energy_meV_per_atom": {"50 K": 62, "100 K": 60, "200 K": 51, "298 K": 33, "600 K": -57, "1000 K": -232}, "vibrational_entropy_J_per_K_mol_atoms": {"50 K": 1.2, "100 K": 5.0, "200 K": 13.3, "298 K": 20.5, "600 K": 35.7, "1000 K": 47.9}, "isochoric_heat_capacity_J_per_K_mol_atoms": {"50 K": 3.1, "100 K": 8.3, "200 K": 15.8, "298 K": 19.7, "600 K": 23.4, "1000 K": 24.3}, "isochoric_specific_heat_at_298_K_J_per_g_K": 0.898, "mean_on_site_force_constant_N_per_m": {"K": 50, "Li": 83, "Fe": 362, "O": 156}, "rms_displacement_along_one_axis_at_298_K_Å": {"K": 0.12, "Li": 0.108, "Fe": 0.077, "O": 0.096}, "rms_displacement_along_one_axis_at_0_K_Å": {"K": 0.06, "Li": 0.08, "Fe": 0.04, "O": 0.062}, "rms_displacement_by_axis_at_298_K_Å": {"K": {"a": 0.124, "b": 0.114, "c": 0.117}, "Li": {"a": 0.106, "b": 0.112, "c": 0.106}, "Fe": {"a": 0.074, "b": 0.08, "c": 0.075}, "O": {"a": 0.096, "b": 0.098, "c": 0.095}}}, "structure": {"cell": {"a": 5.546, "b": 8.745, "c": 10.975, "beta": 111.3}, "sites": [["K", "4e", 0.2019, 0.007, 0.3605], ["K", "4e", 0.2182, 0.2257, 0.6081], ["Li", "4e", 0.1194, 0.7386, 0.7007], ["Li", "4e", 0.1256, 0.0079, 0.9286], ["Li", "4e", 0.404, 0.5349, 0.2967], ["Fe", "4e", 0.4001, 0.712, 0.563], ["O", "4e", 0.2426, 0.549, 0.6225], ["O", "4e", 0.2418, 0.1763, 0.8553], ["O", "4e", 0.265, 0.6895, 0.3791], ["O", "4e", 0.2803, 0.6063, 0.1154]], "relaxed_in": "r²SCAN+U (U = 2.5 eV on Fe)", "starting_structure": "a calculated one from the Materials Project"}, "ground_state": {"method": "r²SCAN+U", "program": "dft", "energy_above_hull_meV_per_atom": 0, "magnetic_order": "antiferromagnetic"}, "notes_on_the_results": {"notes": ["The zone's boundary is listed only where a wave doubles the cell. The softest mode there has 45% of its kinetic energy on K, 25% on O and 23% on Fe, and moves the atoms mostly along a. K moves furthest.", "The spectrum has no gap wider than 6 cm⁻¹.", "The forces are those of its calculated antiferromagnetic order at 0 K."]}, "run_times": {"this_property": ["r²SCAN+U single point, 272 runs (spin-polarised): from 25 s (40 atoms, 32 k-points) to 2.3 min (80 atoms, 16 k-points) on 16 vCPUs, summing to 6.1 h.", "PBEsol+U single point, 2 runs (40 atoms, spin-polarised): 13 s (24 k-points) and 47 s (84 k-points) on 16 vCPUs (AMD EPYC).", "PBEsol+U relaxation (40 atoms, 24 k-points, spin-polarised, 5 steps): 41 s on 16 vCPUs (Intel Xeon).", "PBEsol+U single point with band energies, 2 runs (40 atoms, 84 k-points, spin-polarised): 37 s (bands at 17 k-points) and 80 s (bands at 74 k-points) on 16 vCPUs (AMD EPYC).", "PBEsol+U DFPT permittivity and Born charges with their ground state (40 atoms, 45 k-points, further k-points of its own for the field's response, spin-polarised): 6.1 min on 16 vCPUs (Intel Xeon).", "phonopy, phonon spectrum and thermal properties from given force constants (40 atoms): 15 s on 4 vCPUs (AMD EPYC).", "phonopy, phonon density of states from given force constants (40 atoms): 7 s on 4 vCPUs (AMD EPYC).", "phonopy, phonon dispersion from given force constants (40 atoms): 3 s on 4 vCPUs (AMD EPYC).", "Together these used 100 vCPU-hours."]}}